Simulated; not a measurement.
{"formula": "AgCuCdSnSe4", "space_group": "I-4", "property": "point defect", "of": {"defect": "Ag on Cd's site"}, "method": {"name": "HSE06 supercell at one k-point, with the atoms held where r²SCAN+rVV10 left them after a search in PBEsol, and corrected for its size", "program": "VASP 6.6.1, with our DFT code for the band gap and the permittivities, our DFT code for the step to the valence-band top, and pydefect 0.10.1 for the correction", "known_error": "This sort of defect wasn't checked systematically, but donors' levels deeper than 0.1 eV were 0.3 eV from measured ones on average, and anion vacancies' 0.5 eV; those tests had no host whose gap r²SCAN closes. Any check of this hybrid's levels against measurement, here or in the notes, used r²SCAN's step from the supercell's highest filled level to the valence-band top. None was repeated with the hybrid's own step, which is used here. That step is calculated in our DFT code, and is taken to be the same in VASP."}, "notes": ["Where Ag has a partly filled d or f shell, its levels are less sure, since its structures and spins come from semilocal functionals, and a hybrid too can misplace such a shell.", "Only the nearest neighbours are listed, so longer bonds may be left out.", "The values leave out spin–orbit coupling.", "The remaining notes are on the crystal's structure and ground state.", "r²SCAN+rVV10 puts Cu's and Ag's filled d levels too high, so such a compound's gap is typically 0.6 to 1.1 eV too narrow, and can close."], "caution": "Some of these results are doubtful; see the notes after them.", "structure": {"cell": {"a": 5.824, "c": 12.162}, "sites": [["Ag", "2a", 0, 0, 0], ["Cu", "2c", 0, 0.5, 0.25], ["Cd", "2b", 0, 0, 0.5], ["Sn", "2d", 0, 0.5, 0.75], ["Se", "8g", 0.2362, 0.2599, 0.1341]], "relaxed_in": "r²SCAN+rVV10", "starting_structure": "a calculated one from the Open Quantum Materials Database"}, "values": {"host_band_gap_eV": 0.61, "stable_charges": [0, -1], "transition_levels": [{"charges": "0/-1", "above_valence_band_eV": null, "below_conduction_band_eV": null}]}, "ground_state": {"method": "r²SCAN+rVV10", "program": "our DFT code", "energy_above_hull_meV_per_atom": 24, "magnetic_order": "none"}, "notes_on_the_results": {"notes": ["Charges from +1 to −3 were calculated, in a supercell of 48 atoms whose images lie 11.0 Å apart. There, at one mean-value k-point, away from Γ, VASP relaxed 16 defect structures with PBEsol, and then, with r²SCAN+rVV10, the best at each charge that the defect held. A relaxation stops, often at its first step in the second functional, once it is predicted to gain under 4 meV more in the first or 8 meV in the second, and that gain is counted. One that runs out of steps may have up to 50 meV left. The size correction (after Kumagai and Oba) uses a static permittivity of 12.7 to 14.7 by axis, from our DFT code's perturbation theory with r²SCAN. That functional gives this crystal next to no gap, so the permittivity is a rough one, from a coarse k-mesh that avoids the points of high symmetry.", "VASP then ran HSE06 on three of the defect's structures and on the perfect cell, with the atoms held. Those are the states that were stable in r²SCAN or might become so, with any other spin that lay lowest in PBEsol but that neither of the two could hold, and the hybrid hasn't tested any other charge. The valence-band top is the perfect cell's highest level, moved by HSE06's own step from its k-point to the true top, and the gap of 0.6 eV is HSE06's by our DFT code. The step from the perfect cell's highest filled level to the valence-band top is 0.29 eV, by two HSE06 runs in our DFT code on r²SCAN+rVV10's structures: the perfect supercell at its one k-point, and the crystal's own cell on a k-mesh. Having only one k-point shifts that level, usually downwards through the exact exchange, and counting the step from it cancels that error.", "A carrier that is widely spread in r²SCAN isn't shown to be localised in the hybrid. In so small a cell its exchange with itself and the size correction then make its level too deep, so that isn't settled. In our tests such acceptors came out 0.15 to 0.35 eV deeper than measured.", "As the Fermi level rises through the gap, the defect's charge goes from 0 to −1. (0/−1) isn't settled, and came out 0.14 eV above the valence-band top and 0.47 eV below the conduction-band bottom. No positive state was found to be stable in the gap (though the crossing (+1/0) lies only 0.26 eV inside the valence band).", "Counting from the valence-band top, the study from r²SCAN+rVV10's energies, in the same gap, has (0/−1) at 0.05 eV.", "At a charge of −1, it has 4 Se at 2.61 Å, where Cd had 4 Se at 2.64 Å. At a charge of 0, with one unpaired electron and 50% of the atoms' spin on three Se, one Ag and one Cu, it has 4 Se at 2.59 to 2.62 Å, where Cd had 4 Se at 2.64 Å."]}, "run_times": {"this_property": ["Our DFT code, r²SCAN single point, 2 runs (8 atoms): 13 s (4×4×4 k-mesh) and 39 s (432 k-points) on 4 vCPUs (AMD EPYC).", "Our DFT code, r²SCAN single point with band energies, 2 runs (8 atoms, 245 k-points): 19 s (bands at 150 k-points) and 34 s (bands at 542 k-points) on 16 vCPUs (AMD EPYC).", "Our DFT code, r²SCAN single point with band energies, 2 runs (8 atoms): 13 s (5×5×5 k-mesh, bands at 4 k-points) and 25 s (245 k-points, bands at 3 k-points) on 4 vCPUs (AMD EPYC).", "Our DFT code, HSE06 single point, 2 runs (8 atoms, 75 k-points): 51 to 62 s each on 16 vCPUs (AMD EPYC).", "Our DFT code, HSE06 single point with band energies (8 atoms, 75 k-points, bands at 3 k-points): 1.8 min on 16 vCPUs (AMD EPYC).", "Our DFT code, r²SCAN DFPT permittivity and Born charges with their ground state (8 atoms, 4×4×4 k-mesh): 3.4 min on 16 vCPUs (AMD EPYC).", "Our DFT code, r²SCAN DFPT Γ-point phonons with their ground state (8 atoms, 4×4×4 k-mesh): 12 min on 16 vCPUs (AMD EPYC).", "pydefect, finite-size charge corrections, 20 runs: 2 to 3 s each on 4 vCPUs (AMD EPYC), summing to 51 s.", "Our DFT code, HSE06 single point of the perfect supercell for the step to the valence-band top (48 atoms, 1 k-point): 18 s on 16 vCPUs (Intel Xeon).", "Our DFT code, HSE06 single point with band edges for the step to the valence-band top (8 atoms, 100 k-points): 22 s on 16 vCPUs (Intel Xeon).", "Its runs, timed or not, include those on the perfect crystal, and the semilocal search for the defect's structures."]}}